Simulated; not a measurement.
{"formula": "MnSe", "space_group": "P4/nmm", "property": "band gap", "method": {"name": "HSE06, without phonons or spin–orbit coupling", "program": "dft", "known_error": "In our tests on eight chalcogenides of divalent manganese, HSE06 missed the measured gap by 0.3 eV on average, and was about 1 eV too narrow in the one oxide."}, "notes": ["Excitations within a partly filled d shell can absorb light far below this gap.", "The remaining notes are on the crystal's structure and ground state.", "r²SCAN+rVV10 can choose the wrong magnetic order, or give one to a crystal that really has none."], "caution": "The crystal's structure or ground state is in some doubt; see the notes after the results.", "values": {"band_gap_eV": 2.58, "gap_type": "indirect", "valence_top_at": "R", "conduction_bottom_at": "M", "least_direct_gap_eV": 3.01, "least_direct_gap_at": "Γ"}, "measured": ["Measured on MnSe (NaCl type, Fm-3m): band gap 2.5 eV.", "Measured on MnSe (F-43m): band gap 3.4 eV (film)."], "structure": {"origin_choice": 2, "cell": {"a": 4.218, "c": 5.204}, "sites": [["Mn", "2a", 0.75, 0.25, 0], ["Se", "2c", 0.25, 0.25, 0.2668]], "relaxed_in": "r²SCAN+rVV10", "starting_structure": "a calculated one from the Materials Project"}, "ground_state": {"method": "r²SCAN+rVV10", "program": "dft", "energy_above_hull_meV_per_atom": 53, "band_gap_eV": 1.6, "magnetic_order": "antiferromagnetic"}, "notes_on_the_results": {"notes": ["The remaining notes are on the crystal's structure and ground state.", "The crystal's relaxation moved far from the starting structure.", "The crystal lies 53 meV per atom above another structure of this formula, one from the Materials Project in space group P6_3/mmc."]}, "run_times": {"this_property": ["HSE06 single point with band energies (4 atoms, 72 k-points, bands at 3 k-points, spin-polarised): 17 s on 16 vCPUs (AMD EPYC)."]}}